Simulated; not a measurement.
{"formula": "Os2Si3", "space_group": "Pbcn", "property": "relaxed structure and ground state", "method": {"name": "revPBE+D3", "program": "dft", "in_general": "The crystal is relaxed with density functional theory in a plane-wave PAW code, using revPBE+D3, with spin. That is revPBE, a GGA functional, with the D3(BJ) correction for dispersion forces. DFT starts from a learned potential's guess (PET-MAD or PET-OMat) where that lies near the starting structure, and from the starting structure too where the guess goes far. A few collinear magnetic orders are tried wherever a moment survives, and the relaxation keeps the starting symmetry unless such an order lowers it. All this is at 0 K, for perfectly ordered crystals, without zero-point energy, spin–orbit coupling or a Hubbard U."}, "values": {"volume_Å3_per_atom": 13.68, "density_g_per_cm3": 11.28, "formation_energy_eV_per_atom": -0.572, "band_gap_eV": 0.87, "least_direct_gap_eV": 0.87, "magnetic_order": "none"}, "structure": {"cell": {"a": 11.053, "b": 8.932, "c": 5.543}, "sites": [["Os", "4c", 0, 0.0393, 0.25], ["Os", "4c", 0, 0.5756, 0.25], ["Os", "8d", 0.2458, 0.1866, 0.2353], ["Si", "8d", 0.0733, 0.2054, 0.9428], ["Si", "8d", 0.1293, 0.3909, 0.3919], ["Si", "8d", 0.1824, 0.0629, 0.5893]], "relaxed_in": "revPBE+D3", "starting_structure": "a calculated one from the Materials Project", "before_relaxation": {"space_group": "Pbcn", "cell": {"a": 11.195, "b": 8.966, "c": 5.598}, "sites": [["Os", "4c", 0, 0.0371, 0.25], ["Os", "4c", 0, 0.577, 0.25], ["Os", "8d", 0.2448, 0.1872, 0.2374], ["Si", "8d", 0.0745, 0.2043, 0.9418], ["Si", "8d", 0.1312, 0.3951, 0.397], ["Si", "8d", 0.1809, 0.0633, 0.5894]]}}, "notes_on_the_results": {"notes": ["Relaxed Os₂Si₃: space group Pbcn, 40 atoms in the primitive cell, 13.68 Å³ per atom, 11.28 g/cm³", "Neighbours: Os1 has 8 Si at 2.39 to 2.76 Å and 4 Os (2 at 2.86 and 2 at 3.02 Å). Os2 has 6 Si (2 at 2.32, 2 at 2.37 and 2 at 2.46 Å) and 4 Os (2 at 2.98 and 2 at 3.08 Å). Os3 has 7 Si at 2.36 to 2.51 Å and 4 Os (1 at 2.98, 2 at 3.00 and 1 at 3.02 Å). Si1 has 5 Os at 2.37 to 2.56 Å and 3 Si (1 at 2.63, 1 at 2.68 and 1 at 2.80 Å). Si2 has 4 Os at 2.32 to 2.46 Å and 2 Si at 2.71 and 2.81 Å. Si3 has 5 Os at 2.36 to 2.76 Å and 4 Si at 2.63 to 2.81 Å.", "Formation energy: −0.572 eV per atom, from hcp Os (space group P6_3/mmc) and Si (space group Fd-3m).", "Magnetism: no moments survive from a start with parallel spins.", "Band gap (revPBE+D3): 0.87 eV, direct, at Γ."]}, "run_times": {"this_calculation": ["The learned potential PET-MAD, first guess at the structure, which DFT may not use (40 atoms): 28 s on 4 vCPUs (AMD EPYC).", "revPBE+D3 single point (40 atoms, 16 k-points, spin-polarised): 95 s on 4 vCPUs (Intel Xeon).", "revPBE+D3 single point, 2 runs (40 atoms): 11 s (90 k-points) and 15 s (96 k-points) on 16 vCPUs (AMD EPYC).", "revPBE+D3 relaxation (40 atoms, 32 k-points, 6 steps): 17 s on 16 vCPUs (AMD EPYC).", "revPBE+D3 single point with band energies, 3 runs (40 atoms, 54 k-points): from 9 s (bands at 6 k-points) to 22 s (bands at 69 k-points) on 16 vCPUs (AMD EPYC), summing to 41 s.", "s-dftd3, D3 dispersion energies at several volumes (40 atoms): 2 s on 4 vCPUs (AMD EPYC).", "Together these used 31 vCPU-minutes."]}}